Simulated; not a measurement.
{"formula": "CaTa6Sn6", "space_group": "P6/mmm", "property": "orbital make-up of the electronic states", "method": {"name": "r²SCAN, with Löwdin's projections of the states", "program": "our DFT code", "known_error": "In our tests on 61 crystals, our DFT code and VASP agreed within 0.05 eV on a centre and 1 point on a share nine times in ten, but another choice of orbitals often changes a share by 10 to 60% of itself, and typically moves a centre by 0.1 eV, or by 0.3 for an early metal's d and 0.7 for a metal's p."}, "notes": ["Our DFT code projects the states on free atoms' orbitals, made orthogonal by Löwdin's method, and our own script averages over energy, so counts and shares are approximate.", "A shell's centre is the mean energy of the middle 80% of its filled states, over all its element's atoms, and its marks are the means around their 10% and 90% points. Its count includes its share of the bonds, so a formally empty shell has one too.", "Energies are from the Fermi level, and states are counted down to −17 eV. A shell may have gaps between its marks, so its centre is a mean and needn't be a level. Weight in a distant band can pull a mark far out, and the centre too.", "Densities of states are of both spins, and are converged to about 5%, except beside narrow peaks and in dips. Those at the Fermi level are averaged over about 0.1 eV, so beside a steep edge they take in its tail.", "The rest of the states lies in shells that aren't named, such as most elements' outer s, or in no orbital, as between the atoms. Most metals' empty p shells aren't projected on, so their neighbours' counts and shares take in part of that weight.", "The empty d shell of Ca is projected on for the shares, and not for the counts.", "The d shell of Ca is wide enough to take in part of the neighbours' states, so its weight at the Fermi level can be too high.", "These states are calculated without spin–orbit coupling, which would split Sn 5p and Ta 5d.", "The remaining notes are on the crystal's structure and ground state.", "r²SCAN puts grey tin, the reference for Sn, about 0.1 eV per atom too far below white tin, the metal (against the real difference in Mehl et al., arXiv:2010.07168). So a metal's formation energy can be about 0.1 eV too high for each Sn atom, as our fit to measured intermetallics also finds, with a wide scatter. That changes its energy above the hull only where elemental Sn is a competing phase."], "structure": {"cell": {"a": 5.761, "c": 9.669}, "sites": [["Ca", "1a", 0, 0, 0], ["Ta", "6i", 0.5, 0, 0.2506], ["Sn", "2c", "1/3", "2/3", 0], ["Sn", "2d", "1/3", "2/3", 0.5], ["Sn", "2e", 0, 0, 0.3131]], "relaxed_in": "r²SCAN", "starting_structure": "a guess, made by putting other elements into another crystal's structure, and relaxing or resizing it with learned potentials"}, "values": {"filled_shells": {"Ta 5d": {"electrons_per_atom": 4.2, "centre_eV": -2.08, "lower_mark_eV": -5.3, "upper_mark_eV": -0.4}, "Sn 5s": {"electrons_per_atom": 1.4, "centre_eV": -7.83, "lower_mark_eV": -9.6, "upper_mark_eV": -4.3}, "Sn 5p": {"electrons_per_atom": 2.9, "centre_eV": -2.9, "lower_mark_eV": -6.1, "upper_mark_eV": -0.9}}, "states_at_the_fermi_level_per_eV_per_atom": 0.38, "mean_states_per_eV_per_atom_in_ranges_from_the_fermi_level": {"−1.5 to 0 eV": 0.72, "−0.3 to 0 eV": 0.57, "0 to 0.3 eV": 0.26, "0 to 1.5 eV": 0.44}, "shares_at_the_fermi_level_percent": {"Ta 5d": 69, "Sn 5p": 20, "Ca 3d": 5, "Sn 5s": 2, "the rest": 4}, "states_at_the_fermi_level_per_eV_per_atom_of_its_element": {"Ca 3d": 0.24, "Ta 5d": 0.57, "Sn 5s": 0.018, "Sn 5p": 0.17}}, "ground_state": {"method": "r²SCAN", "program": "our DFT code", "energy_above_hull_meV_per_atom": 21, "magnetic_order": "none"}, "notes_on_the_results": {"notes": ["Within 1.5 eV of the Fermi level the density of states, per eV and atom and averaged over about 0.1 eV, is highest (1.07) at −1.15 eV. Within 1.5 eV of the Fermi level it is lowest (0.19) at +0.30 eV."]}, "run_times": {"this_property": ["Our DFT code, r²SCAN single point with density of states, 2 runs (13 atoms, 196 k-points, 1,183-point k-mesh for the density of states): 16 to 20 s each on 16 vCPUs (AMD EPYC).", "Of these, the runs added for the analysis of the shells (methods run: r²SCAN) used 5.3 vCPU-minutes.", "Of these, the runs added for the analysis of the Fermi level (methods run: r²SCAN) used 4.3 vCPU-minutes.", "A calculation may also rest on runs that weren't added for it."]}}